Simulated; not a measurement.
{"formula": "ZrNb3Ga2C2", "space_group": "P3m1", "property": "Bader charges", "method": {"name": "r²SCAN, with Bader's analysis of the density", "program": "our DFT code", "known_error": "In our tests on over 100 crystals, our DFT code's and VASP's mean charges of an element differed by 0.01 e in the median, and by about 0.3 e at most, in perchlorates, where our DFT code's match a calculation with all the electrons."}, "notes": ["Sites are numbered by element in the order of the structure's list, and are given only where an element's atoms differ by 0.05 e or more.", "A Bader charge is not an oxidation state: in a salt it's usually smaller, and in an alloy it also counts how the atoms share the space.", "Our own script averages the atoms' charges, and gives any maximum of the density on a bond between two like atoms of a non-metal or metalloid to those atoms.", "Electrons between the atoms, as in an electride, count as an atom's unless the density has a maximum there."], "structure": {"cell": {"a": 3.178, "c": 13.716}, "sites": [["Zr", "1a", 0, 0, 0], ["Nb", "1a", 0, 0, 0.3253], ["Nb", "1b", "1/3", "2/3", 0.5009], ["Nb", "1b", "1/3", "2/3", 0.8147], ["Ga", "1a", 0, 0, 0.6574], ["Ga", "1b", "1/3", "2/3", 0.1676], ["C", "1c", "2/3", "1/3", 0.4127], ["C", "1c", "2/3", "1/3", 0.9027]], "relaxed_in": "r²SCAN", "starting_structure": "a calculated one from the Open Quantum Materials Database"}, "values": {"mean_charges_e": {"Zr": 1.56, "Nb": 1.29, "Ga": -0.78, "C": -1.93}, "charges_of_unlike_sites_e": {"Ga1": -0.71, "Ga2": -0.86, "C1": -1.88, "C2": -1.99}, "mean_basin_volumes_Å3": {"Zr": 13.6, "Nb": 13.9, "Ga": 20.5, "C": 11.9}}, "ground_state": {"method": "r²SCAN", "program": "our DFT code", "energy_above_hull_meV_per_atom": 26, "magnetic_order": "none"}, "run_times": {"this_property": ["Our DFT code, r²SCAN single point with Bader charges (8 atoms, 972 k-points): 32 s on 4 vCPUs (AMD EPYC)."]}}